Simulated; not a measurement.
{"formula": "Sr2CuCoN2", "space_group": "Pmmm", "property": "relaxed structure and formation energy", "method": {"name": "r²SCAN", "program": "dft", "known_error": "On magnetic metals in our tests, it missed measured formation enthalpies by 0.08 eV per atom and volumes by 2% on average. Its competing phases and elements may have used any of our builds. Put on one zero, their energies agreed within 0.13 meV per atom in nine of ten, but about one magnetic run in fifty ended in another state."}, "notes": ["A learned potential took the relaxation's first steps, and DFT finished it. No distortion of lower symmetry was looked for, except any that an order of spins or orbitals brings, so the crystal may be unstable against one.", "The hull is built from a list of measured and predicted phases of these elements, in the same method. Most of those were relaxed by a learned potential and then loosely by DFT, which in a few left the potential's cell as it was.", "In our tests the cohesive energies of 22 transition metals missed by 0.4 eV per atom on average, and a compound carries its elements' errors in proportion.", "A label such as N1 counts that element's sites, in the structure's order.", "Our list of phases has no other structure of this formula, so none was compared.", "r²SCAN can give a metal moments that are too large, or that the real one lacks, and can choose the wrong order."], "caution": "Some of these results are doubtful; see the notes after them.", "structure": {"cell": {"a": 3.601, "b": 3.752, "c": 7.599}, "sites": [["Sr", "2q", 0, 0, 0.2491], ["Cu", "1f", 0.5, 0.5, 0], ["Co", "1h", 0.5, 0.5, 0.5], ["N", "1b", 0.5, 0, 0], ["N", "1g", 0, 0.5, 0.5]], "relaxed_in": "r²SCAN", "before_relaxation": {"source": "a calculated one, made by putting other elements into a structure from the Materials Project or the Crystallography Open Database and relaxing it with the learned potential PET-OMat", "space_group": "Pmmm", "cell": {"a": 3.553, "b": 3.765, "c": 7.707}, "sites": [["Sr", "2q", 0, 0, 0.2509], ["Cu", "1f", 0.5, 0.5, 0], ["Co", "1h", 0.5, 0.5, 0.5], ["N", "1b", 0.5, 0, 0], ["N", "1g", 0, 0.5, 0.5]]}}, "values": {"formation_energy_eV_per_atom": -0.552, "energy_above_hull_meV_per_atom": 24, "cohesive_energy_eV_per_atom": 4.18, "band_gap_eV": 0.0, "states_at_fermi_level_per_eV_per_atom": 0.04, "unenhanced_sommerfeld_coefficient_mJ_per_K2_per_mol_of_atoms": 0.1, "density_g_per_cm3": 5.27, "volume_Å3_per_atom": 17.11, "magnetic_order": "antiferromagnetic", "kind_of_order_is_decided_in_this_method": true, "net_moment_μB_per_formula_unit": 0.0, "dimensions_of_bonding": 3, "is_polar": false, "nearest_neighbours_Å": {"Co–N": 1.8, "Cu–N": 1.88, "Sr–N": 2.61}, "neighbours": {"Sr": "4 N (2 at 2.61 and 2 at 2.67 Å), 4 Cu at 3.22 Å and 4 Co at 3.22 Å", "Cu": "2 N at 1.88 Å (180° apart) and 8 Sr at 3.22 Å", "Co": "2 N at 1.80 Å (180° apart) and 8 Sr at 3.22 Å", "N1": "2 Cu at 1.88 Å (180° apart) and 4 Sr at 2.61 Å [NCu₂Sr₄ octahedron]", "N2": "2 Co at 1.80 Å (180° apart) and 4 Sr at 2.67 Å [NCo₂Sr₄ octahedron]"}, "shortest_distances_of_other_pairs_Å": {"Sr–Sr": 3.6, "Cu–Cu": 3.6, "Co–Co": 3.6, "Cu–Co": 3.8}, "lowest_mixture_of_other_formulas": [{"formula": "Sr3Co2N3", "space_group": "I4/mmm", "share_of_atoms": 0.667, "formation_energy_eV_per_atom": -0.659, "structure_is_from": "our own calculations"}, {"formula": "SrCuN", "space_group": "Pnma", "share_of_atoms": 0.25, "formation_energy_eV_per_atom": -0.55, "structure_is_from": "the Materials Project"}, {"formula": "Cu", "share_of_atoms": 0.083}], "energy_above_that_mixture_meV_per_atom": 24}, "notes_on_the_results": {"notes": ["The states at the Fermi level are averaged over about 0.1 eV. Its bands overlap so little that this average may be what gives it most of them, so they and the Sommerfeld coefficient are only rough.", "Through its 4 N, Sr shares edges with 2 Sr, and corners with 8 Sr (Sr–N–Sr 87 to 180°). That count leaves out Cu and Co.", "The formation energy is relative to fcc Sr (ferromagnetic in r²SCAN, unlike the real metal; the moments lower that metal by about 8 meV per Sr atom), fcc Cu, ferromagnetic fcc Co (lower in r²SCAN than its usual form) and N₂ molecules.", "It has no gap, as the valence and conduction bands overlap, by at least 0.13 eV.", "Its bands, in r²SCAN, touch or overlap only slightly, and that functional can close a real gap."]}, "run_times": {"relaxation_and_ground_state": ["r²SCAN single point, 35 runs: from 5 s (6 atoms, 320 k-points, light settings) to 83 s (24 atoms, 96 k-points, spin-polarised, light settings) on 4 vCPUs, summing to 15 min.", "r²SCAN relaxation, 3 runs: from 11 s (6 atoms, 384 k-points, 5 steps) to 60 s (12 atoms, 192 k-points, spin-polarised, 5 steps) on 4 vCPUs, summing to 1.9 min.", "r²SCAN relaxation (12 atoms, 192 k-points, spin-polarised, 5 steps): 14 s on 16 vCPUs (AMD EPYC).", "r²SCAN relaxation (12 atoms, 192 k-points, spin-polarised, 5 steps): 4 s on one H100 GPU.", "r²SCAN single point (12 atoms, 160 k-points, spin-polarised, light settings): 18 s on 4 vCPUs (Intel Xeon 6975P-C).", "r²SCAN single point with band energies (12 atoms, 512 k-points, bands at 193 k-points, spin-polarised): 4 s on one H100 GPU.", "r²SCAN single point with band energies (12 atoms, 512 k-points, bands at 16 k-points, spin-polarised): 14 s on 16 vCPUs (AMD EPYC 9R45).", "Together these used 76 vCPU-minutes and 8 s of an H100."]}}